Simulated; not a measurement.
{"material": "amorphous SiO₂/largely crystalline HfO₂ with an oxide layer of 75% Ba and 25% Mg", "family": "dipole layers between amorphous silica and largely crystalline hafnia", "design": {"dopant": "Ba", "codopant": "Mg", "share": 25}, "added_cations_1e14_per_cm2": {"Ba": 5.44, "Mg": 1.81}, "method": "Learned potentials made this structure. NEP89 quenched the two films, and PET-MAD relaxed them, and then, with every mass set to 25 u, melted the middle of the stack at 5000 K, held it at 3200 K for 4.5 ps, cooled it to 1400 K in 9 ps and then to 100 K, and relaxed it. r²SCAN at 500 eV (PAW, Γ point, dipole correction) then relaxed it for up to 12 steps, towards 0.12 eV/Å. Atoms tagged 0 stayed where the potentials put them, and those tagged 2 moved as one body. The undoped stacks' and crystalline oxides' values were calculated beforehand in the DFT code, with the same PAW files. A threshold shift is the vacuum step of a blank, which is the same stack with a layer of HfO₂, less this stack's.", "check_against_measurements": "This method missed its check: for six elements, differences between mean shifts were 0.32 V off, where 0.25 was allowed and predicting no change gives 0.44. That supports a large change's direction, and not its size. The other quantities are unchecked. No measured shift was compared for Ba.", "limits": "There is no silicon channel, gate metal or fixed charge, and the layer was put at the interface by hand. The potentials have no explicit long-range electrostatics. PET-MAD's energies favour large dipoles more than r²SCAN's do, so it probably exaggerates differences between layers. The slab's free faces can set its gap. The melt's height is fixed by an assumed volume for each oxide, which the added thickness mostly repeats.", "note": "This is one small glass. Its step scatters from glass to glass by 0.6 to 1.2 V, depending on the layer, so only the mean of many is a prediction. A state's shares are as the DFT code divides it among the atoms, and another division would give other shares.", "zero_of_the_shifts": "The blank only adds HfO₂ to HfO₂, which should shift nothing, yet its vacuum step lies 0.26 ± 0.05 V from that of the stack with no layer, for an unknown cause. So the zero of these shifts is unsure by about that much, and those from the blank were mostly more negative than the measured ones.", "threshold_shift_of_all_cells_V": {"mean": -1.314, "standard_error": 0.082, "cells": 126, "mean_from_the_stack_with_no_layer": -1.048}, "r2SCAN": {"vacuum_step_hafnia_less_silica_eV": -0.475, "slab_gap_eV": 3.978, "highest_filled_state_shares": {"O": 0.95, "Si": 0.01, "Hf": 0.02, "Ba": 0.01, "Mg": 0.0}, "lowest_empty_state_shares": {"O": 0.65, "Si": 0.29, "Hf": 0.0, "Ba": 0.05, "Mg": 0.01}, "threshold_shift_V": -1.386, "largest_force_left_eV_per_angstrom": 0.065, "dopants": {"Ba": {"effective_coordination_number": 5.07, "oxygen_bond_angstrom": 2.665, "share_of_its_oxygens_on_Si": 0.52, "share_of_its_oxygens_on_Hf": 0.52}, "Mg": {"effective_coordination_number": 3.91, "oxygen_bond_angstrom": 1.987, "share_of_its_oxygens_on_Si": 0.67, "share_of_its_oxygens_on_Hf": 0.33}}, "Si_O_Si_bridges": 42, "oxygens_on_one_Si": 12, "O_O_bonds": 0}, "structure_from_the_learned_potentials": {"cell_angstrom": [10.5, 10.5, 29.0], "elements": "O O O O Si O Si O O O O O Si O O Si Si Si O Si Si O O O Si O Si O O Si O O O Si O O O O O Si Si O O Si O O O O O Si Si O O O O O O Si Si O Si O O O Si Si O O Si O O Si O Hf Hf O O O O O O O O O O O O Hf O O Hf Hf O O O Hf Hf O O Hf O Hf Hf O Hf Hf Hf Hf O O Hf O Hf O O O O O O O O O O Hf O O O O Hf Hf Hf Hf O O O O Hf O Hf O O Hf O O O Ba Mg Ba O Ba O O Ba Ba O O Mg O Ba O", "tags": "0100111100100001010001101111000100100000111011001000101111110001101011012121122222111221122212221112111211211122221211112111212221121222222121111111111111111111", "positions_angstrom": [[7.958, 3.794, 7.451], [6.114, 8.595, 9.925], [5.118, 6.359, 5.151], [9.864, 5.05, 5.9], [2.955, 9.542, 9.372], [0.87, 2.852, 9.596], [4.236, 4.188, 10.003], [5.609, 9.65, 12.406], [9.252, 0.925, 7.602], [0.346, 1.408, 5.469], [8.256, 0.301, 14.565], [6.62, 9.999, 7.465], [1.799, 3.466, 8.413], [5.679, 4.941, 7.24], [5.818, 0.955, 5.292], [0.744, 7.61, 11.685], [1.825, 1.175, 6.147], [6.017, 8.36, 11.606], [1.164, 7.209, 6.358], [4.845, 2.131, 5.843], [5.746, 4.946, 5.607], [5.852, 3.782, 9.535], [3.604, 1.341, 12.908], [1.703, 10.051, 6.152], [2.647, 2.499, 12.43], [6.309, 2.118, 14.589], [8.44, 6.578, 11.741], [7.933, 5.182, 12.275], [5.318, 7.782, 7.481], [0.31, 5.913, 6.932], [3.46, 8.271, 5.806], [3.668, 3.335, 11.274], [8.858, 8.914, 8.631], [5.643, 9.071, 8.414], [3.267, 8.435, 10.474], [2.117, 8.838, 8.231], [7.311, 4.863, 5.142], [4.976, 3.59, 5.091], [1.847, 2.175, 7.435], [2.095, 8.552, 6.633], [9.512, 7.545, 9.204], [0.998, 9.02, 12.381], [7.69, 0.809, 9.675], [9.296, 1.217, 5.973], [2.099, 6.662, 11.831], [3.335, 3.719, 8.761], [4.357, 10.012, 8.732], [9.771, 6.56, 7.957], [8.517, 6.631, 10.109], [6.4, 3.652, 7.924], [5.002, 7.804, 5.881], [8.697, 2.614, 5.397], [0.35, 7.798, 10.097], [8.28, 0.032, 5.423], [10.231, 0.438, 9.939], [0.607, 1.069, 14.768], [3.976, 5.766, 10.156], [8.901, 0.093, 8.966], [7.852, 1.793, 14.015], [4.899, 7.193, 11.998], [6.719, 10.214, 5.828], [3.318, 1.574, 5.569], [5.481, 2.404, 7.353], [1.264, 1.795, 11.767], [1.036, 1.304, 10.256], [8.514, 4.124, 5.954], [2.346, 0.45, 9.852], [6.064, 8.851, 5.203], [5.305, 3.126, 15.393], [7.442, 7.789, 12.168], [1.253, 4.799, 7.664], [3.542, 6.98, 11.151], [6.31, 2.437, 22.086], [9.317, 9.483, 19.715], [7.775, 2.434, 23.478], [2.718, 0.417, 19.322], [7.233, 2.814, 19.166], [1.057, 5.937, 22.089], [1.057, 9.442, 22.085], [1.06, 2.44, 22.095], [9.033, 9.45, 21.888], [3.821, 7.691, 23.844], [8.843, 3.034, 14.412], [9.921, 2.552, 17.983], [9.878, 5.82, 17.928], [6.627, 4.183, 23.908], [3.784, 9.451, 21.889], [9.099, 2.276, 19.724], [7.906, 0.447, 19.692], [3.819, 4.189, 23.855], [5.197, 7.685, 22.379], [7.779, 5.934, 23.477], [7.648, 1.778, 12.419], [1.382, 7.69, 23.897], [9.035, 2.438, 21.896], [5.191, 0.687, 22.378], [0.654, 4.198, 18.017], [2.227, 9.298, 15.41], [7.905, 8.008, 19.438], [10.441, 0.69, 22.38], [1.958, 2.957, 18.956], [6.29, 7.57, 18.367], [3.899, 9.422, 19.8], [6.632, 7.685, 23.904], [3.554, 6.157, 19.68], [8.367, 9.561, 16.173], [7.78, 9.439, 23.474], [3.514, 2.229, 19.805], [7.039, 0.393, 16.899], [5.327, 9.437, 18.352], [2.529, 5.937, 23.474], [6.306, 9.436, 22.089], [2.528, 2.438, 23.483], [9.067, 4.189, 23.852], [9.95, 4.221, 20.149], [1.375, 0.687, 23.907], [2.058, 5.535, 18.613], [4.83, 2.334, 18.318], [10.302, 7.7, 20.23], [4.604, 4.234, 20.144], [9.066, 0.687, 23.853], [5.062, 0.696, 20.334], [4.85, 6.056, 18.102], [5.911, 4.176, 18.481], [6.624, 0.687, 23.903], [10.359, 0.698, 20.267], [3.817, 0.69, 23.851], [1.379, 4.191, 23.909], [10.444, 7.69, 22.376], [6.299, 0.899, 18.601], [0.735, 9.726, 14.252], [10.443, 4.187, 22.383], [7.233, 5.644, 18.943], [9.034, 5.94, 21.892], [9.071, 7.691, 23.845], [3.787, 5.935, 21.892], [2.528, 9.442, 23.473], [3.784, 2.442, 21.897], [5.191, 4.184, 22.383], [5.086, 7.621, 20.261], [6.308, 5.933, 22.092], [9.051, 6.124, 19.686], [2.696, 7.974, 19.257], [6.256, 3.806, 16.565], [4.795, 4.448, 14.595], [5.56, 1.176, 11.041], [2.915, 3.916, 15.086], [1.131, 7.628, 17.186], [9.914, 8.615, 15.203], [1.407, 0.978, 17.214], [1.204, 3.955, 16.113], [1.944, 3.51, 13.466], [7.354, 5.478, 14.767], [8.77, 3.194, 10.884], [3.951, 2.332, 15.781], [9.714, 9.633, 17.744], [0.278, 2.951, 14.59], [9.957, 6.838, 12.329], [4.619, 10.378, 14.719], [7.135, 7.962, 16.554]]}, "structure_after_r2SCAN": {"cell_angstrom": [10.5, 10.5, 29.0], "elements": "O O O O Si O Si O O O O O Si O O Si Si Si O Si Si O O O Si O Si O O Si O O O Si O O O O O Si Si O O Si O O O O O Si Si O O O O O O Si Si O Si O O O Si Si O O Si O O Si O Hf Hf O O O O O O O O O O O O Hf O O Hf Hf O O O Hf Hf O O Hf O Hf Hf O Hf Hf Hf Hf O O Hf O Hf O O O O O O O O O O Hf O O O O Hf Hf Hf Hf O O O O Hf O Hf O O Hf O O O Ba Mg Ba O Ba O O Ba Ba O O Mg O Ba O", "tags": "0100111100100001010001101111000100100000111011001000101111110001101011012121122222111221122212221112111211211122221211112111212221121222222121111111111111111111", "positions_angstrom": [[7.958, 3.794, 7.451], [6.126, 8.593, 9.916], [5.118, 6.359, 5.151], [9.864, 5.05, 5.9], [2.96, 9.542, 9.375], [0.898, 2.852, 9.615], [4.249, 4.172, 10.009], [5.665, 9.666, 12.402], [9.252, 0.925, 7.602], [0.346, 1.408, 5.469], [8.494, 0.37, 14.621], [6.62, 9.999, 7.465], [1.799, 3.466, 8.413], [5.679, 4.941, 7.24], [5.818, 0.955, 5.292], [0.766, 7.668, 11.707], [1.825, 1.175, 6.147], [6.031, 8.368, 11.594], [1.164, 7.209, 6.358], [4.845, 2.131, 5.843], [5.746, 4.946, 5.607], [5.854, 3.783, 9.526], [3.678, 1.315, 12.971], [1.703, 10.051, 6.152], [2.741, 2.483, 12.472], [6.582, 2.217, 14.709], [8.468, 6.606, 11.754], [7.99, 5.211, 12.316], [5.318, 7.782, 7.481], [0.31, 5.913, 6.932], [3.46, 8.271, 5.806], [3.723, 3.296, 11.28], [8.858, 8.914, 8.631], [5.643, 9.071, 8.414], [3.277, 8.417, 10.453], [2.117, 8.838, 8.231], [7.311, 4.863, 5.142], [4.976, 3.59, 5.091], [1.847, 2.175, 7.435], [2.095, 8.552, 6.633], [9.526, 7.549, 9.213], [1.08, 9.065, 12.396], [7.719, 0.816, 9.688], [9.296, 1.217, 5.973], [2.096, 6.677, 11.833], [3.332, 3.725, 8.769], [4.357, 10.012, 8.732], [9.771, 6.56, 7.957], [8.551, 6.621, 10.123], [6.4, 3.652, 7.924], [5.002, 7.804, 5.881], [8.697, 2.614, 5.397], [0.356, 7.828, 10.112], [8.28, 0.032, 5.423], [10.26, 0.457, 9.948], [0.852, 1.141, 14.895], [3.971, 5.745, 10.184], [8.925, 0.098, 8.979], [8.091, 1.857, 14.08], [4.905, 7.218, 11.992], [6.719, 10.214, 5.828], [3.318, 1.574, 5.569], [5.481, 2.404, 7.353], [1.335, 1.816, 11.802], [1.07, 1.31, 10.296], [8.514, 4.124, 5.954], [2.364, 0.448, 9.872], [6.064, 8.851, 5.203], [5.592, 3.238, 15.515], [7.459, 7.808, 12.152], [1.253, 4.799, 7.664], [3.546, 6.978, 11.158], [6.777, 2.588, 22.209], [9.779, 9.638, 19.838], [8.242, 2.585, 23.601], [3.204, 0.566, 19.389], [7.704, 2.964, 19.242], [1.524, 6.088, 22.212], [1.524, 9.592, 22.208], [1.527, 2.591, 22.218], [9.5, 9.601, 22.011], [4.288, 7.842, 23.968], [9.097, 3.109, 14.403], [10.387, 2.689, 18.113], [10.375, 5.994, 18.073], [7.094, 4.333, 24.031], [4.251, 9.602, 22.012], [9.562, 2.425, 19.851], [8.368, 0.604, 19.835], [4.286, 4.34, 23.978], [5.664, 7.836, 22.502], [8.247, 6.085, 23.6], [7.794, 1.802, 12.495], [1.849, 7.841, 24.021], [9.502, 2.589, 22.019], [5.658, 0.838, 22.501], [1.113, 4.352, 18.148], [2.648, 9.436, 15.428], [8.364, 8.148, 19.589], [10.908, 0.841, 22.503], [2.42, 3.128, 19.109], [6.76, 7.717, 18.503], [4.359, 9.57, 19.922], [7.1, 7.836, 24.027], [4.02, 6.3, 19.782], [8.8, 9.707, 16.28], [8.247, 9.59, 23.598], [3.976, 2.375, 19.923], [7.544, 0.555, 17.056], [5.788, 9.583, 18.471], [2.996, 6.088, 23.598], [6.774, 9.587, 22.212], [2.995, 2.589, 23.606], [9.534, 4.34, 23.975], [10.426, 4.376, 20.266], [1.843, 0.838, 24.03], [2.584, 5.678, 18.625], [5.286, 2.475, 18.432], [10.769, 7.855, 20.348], [5.086, 4.382, 20.255], [9.534, 0.837, 23.976], [5.523, 0.842, 20.459], [5.326, 6.22, 18.22], [6.364, 4.323, 18.593], [7.091, 0.838, 24.027], [10.825, 0.845, 20.386], [4.285, 0.841, 23.974], [1.846, 4.342, 24.032], [10.912, 7.841, 22.499], [6.768, 1.05, 18.74], [1.136, 9.842, 14.293], [10.91, 4.338, 22.507], [7.714, 5.786, 19.016], [9.501, 6.091, 22.015], [9.539, 7.842, 23.968], [4.254, 6.086, 22.015], [2.996, 9.593, 23.596], [4.252, 2.593, 22.02], [5.659, 4.334, 22.506], [5.555, 7.768, 20.376], [6.775, 6.084, 22.216], [9.512, 6.283, 19.818], [3.153, 8.11, 19.409], [6.57, 3.958, 16.639], [5.058, 4.518, 14.67], [5.679, 1.232, 11.126], [3.187, 3.944, 15.105], [1.581, 7.815, 17.328], [10.348, 8.768, 15.285], [1.882, 1.168, 17.28], [1.536, 4.007, 16.211], [2.126, 3.533, 13.52], [7.659, 5.556, 14.862], [8.9, 3.24, 10.995], [4.252, 2.408, 15.893], [10.155, 9.769, 17.859], [0.512, 3.02, 14.724], [9.971, 6.91, 12.356], [5.0, 10.466, 14.805], [7.587, 8.12, 16.673]]}, "run_times": ["melt and quench of 2 cells with the learned potential PET-MAD, 64 runs (160 atoms): 1,938 to 5,224 s each on 4 vCPUs (AMD EPYC, Intel Xeon).", "r²SCAN relaxation, 127 runs (160 atoms): 118 to 1,087 s each on 16 vCPUs (AMD EPYC, Intel Xeon).", "HSE06 single point, 4 runs (160 atoms): 480 to 941 s each on 16 vCPUs (AMD EPYC, Intel Xeon)."]}